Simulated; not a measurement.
{"formula": "Ca2NiRh4Sb3", "space_group": "P-4m2", "property": "magnetic ground state among collinear orders", "method": {"name": "r²SCAN", "program": "dft", "known_error": "On metals of V to Ni other than oxides and halides in our tests, it told rightly whether a magnet has a net moment or is an antiferromagnet in 82 of 96, made strong magnets' net moments 14% too large on average, and gave moments to 13 of 22 that have no magnetic order. Its competing phases and elements may have used any of our builds. Put on one zero, their energies agreed within 0.13 meV per atom in nine of ten, but about one magnetic run in fifty ended in another state."}, "notes": ["The moments are spins alone, and a site's is that within a sphere whose radius is about 0.4 of its atom's shortest bond.", "A label such as Rh2 counts that element's sites, in the structure's order.", "The values with spin–orbit coupling rest on a further run, with no atom moved and the spins started along c. All the others leave it out.", "Moments that are too large can reverse the polarisation's sign, as they do in iron.", "In our tests r²SCAN made most magnetic metals' net moments too large, a few by over half. A weak moment can be several times too large, and even a large one may not be real."], "caution": "Some of these results are doubtful; see the notes after them.", "structure": {"cell": {"a": 4.285, "c": 10.811}, "sites": [["Ca", "2g", 0, 0.5, 0.2378], ["Ni", "1a", 0, 0, 0], ["Rh", "1c", 0.5, 0.5, 0.5], ["Rh", "1d", 0, 0, 0.5], ["Rh", "2g", 0, 0.5, 0.8733], ["Sb", "1b", 0.5, 0.5, 0], ["Sb", "2g", 0, 0.5, 0.6376]], "relaxed_in": "r²SCAN", "starting_structure": "a calculated one from the Alexandria database"}, "values": {"magnetic_order": "ferromagnetic", "kind_of_order_is_decided_in_this_method": true, "net_moment_μB_per_formula_unit": 1.13, "magnetisation_T": 0.066, "site_moments_μB": {"Ni": 0.77, "Rh2": -0.04, "Rh3": 0.2}, "spin_polarisation_at_fermi_level_percent": -7, "with_spin_orbit": {"sizes_of_spin_moments_μB": {"Ni": 0.75, "Rh": {"from": 0.01, "to": 0.18}}, "net_spin_moment_μB_per_formula_unit": 1.04}, "without_it_on_the_same_k_points": {"sizes_of_spin_moments_μB": {"Ni": 0.76, "Rh": {"from": 0.01, "to": 0.18}}, "net_spin_moment_μB_per_formula_unit": 1.06}, "list_of_orders": [{"order": "parallel spins", "energy_meV_per_magnetic_atom": 0}, {"order": "spins opposed in none of the Ni–Ni pairs at 4.29 Å and half at 10.81 Å", "energy_meV_per_magnetic_atom": 10.3}, {"order": "spins opposed in none of the Ni–Ni pairs at 4.29 Å and all at 10.81 Å", "energy_meV_per_magnetic_atom": 17.1}, {"order": "spins opposed in half of the Ni–Ni pairs at 4.29 Å and all at 10.81 Å", "energy_meV_per_magnetic_atom": 33}]}, "ground_state": {"method": "r²SCAN", "program": "dft", "energy_above_hull_meV_per_atom": 62}, "notes_on_the_results": {"notes": ["By their coarse meshes of k-points, the list's energies can be several meV off.", "The polarisation is averaged over about 0.1 eV, and is negative since it favours the minority spin.", "This is the lowest state found from eight collinear starts. The list's distances and energies, per Ni, are from rougher runs with fewer k-points, on the structure relaxed from parallel spins. With the full k-points, and relaxed only where that promised a gain, the best other state of short period (spins opposed in none of the pairs at 4.29 Å and all at 10.81 Å) lies 12.0 meV per Ni higher. An order that turns over less often, as with two layers up and two down, or unevenly, as with one spin in four, lies closer to parallel spins, at +5.9 meV per Ni with the full k-points, but isn't counted as the best other state. The list leaves out further states, from +42 up."]}}